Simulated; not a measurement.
{"formula": "ZrSnS2", "space_group": "R-3m", "property": "electric field gradients and quadrupole couplings", "method": {"name": "r²SCAN", "program": "dft", "known_error": "In our tests on 74 crystals, 83 quadrupole couplings of various elements lay typically 10% from the measured ones, and within 25% four times in five, though small ones can be far off."}, "notes": ["The gradients are for atoms at rest. Vzz is the tensor's principal value of largest size. A coupling is the size of eQVzz/h, for the isotope's tabulated quadrupole moment Q (Stone, IAEA, INDC(NDS)-0833, 2021).", "Spin–orbit coupling is left out, which can move the gradients at and beside Sn. In our tests it moved some heavy elements' by next to nothing, and Bi's in Bi₂Se₃ by over half."], "caution": "Some of these results are doubtful; see the notes after them.", "structure": {"cell": {"a": 3.565, "c": 26.252}, "sites": [["Zr", "3a", 0, 0, 0], ["Sn", "3b", 0, 0, 0.5], ["S", "6c", 0, 0, 0.3919]], "relaxed_in": "r²SCAN", "starting_structure": "a calculated one from the Alexandria database"}, "values": {"sites": {"Zr": {"Vzz_1e21_V_per_m2": -3.89, "asymmetry": 0.0, "isotope": "91Zr", "quadrupole_coupling_size_MHz": 16.6, "highest_NQR_line_MHz": 4.97}, "Sn": {"Vzz_1e21_V_per_m2": 16.4, "asymmetry": 0.0}, "S": {"Vzz_1e21_V_per_m2": 4.23, "asymmetry": 0.0, "Vzz_axis": "along c (towards a neighbouring Sn)", "isotope": "33S", "quadrupole_coupling_size_MHz": 7.09, "highest_NQR_line_MHz": 3.55}}}, "ground_state": {"method": "r²SCAN", "program": "dft", "energy_above_hull_meV_per_atom": 114, "magnetic_order": "none"}, "notes_on_the_results": {"notes": ["By Löwdin's projections, S's p orbital along the axis of Vzz holds 1.49 electrons, and the two across it 1.58 each on average. These counts move charge from anions to cations, so they compare only between sites with like neighbours, and to about 0.03 electron. In our tests an imbalance of under 0.2 electron followed the gradient poorly.", "At Zr and Sn, a coarser mesh of k-points may change the gradient by up to a quarter, or by 0.04 × 10²¹ V/m² where it is small."]}, "run_times": {"this_property": ["r²SCAN single point with electric field gradients, 2 runs (4 atoms): 7 s (5,488 k-points) and 11 s (12,250 k-points) on 16 vCPUs (AMD EPYC).", "r²SCAN single point (4 atoms, 2,700 k-points): 20 s on 4 vCPUs (AMD EPYC).", "Together these used 6.1 vCPU-minutes."]}}